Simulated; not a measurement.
{"formula": "InGaAl2Cl8", "space_group": "P-3m1", "property": "effective masses", "method": {"name": "r²SCAN+rVV10 without spin–orbit coupling or phonons, as the bare bands' conductivity masses, averaged over each edge's carriers at 300 K", "program": "The DFT code and BoltzTraP2 26.3.1", "known_error": "We have no test on bands as narrow as its holes', whose masses depend strongly on the functional, and whose real carriers often hop as small polarons, while in our tests the electrons' masses of 12 semiconductors were 8% off HSE06's."}, "notes": ["A carrier's mass is the harmonic mean over directions.", "The distance to the next band is the least at one k-point, among the states within 0.1 eV of the edge.", "The remaining notes are on the crystal's structure and ground state.", "The gap of a halide in r²SCAN+rVV10 is typically 25 to 35% too narrow, by our tests."], "values": {"electron_mass_mₑ": 0.97, "electron_masses_by_direction_mₑ": {"in the ab plane": 0.7, "along c": 3.8}, "electron_density_of_states_mass_mₑ": 2.4, "effective_density_of_conduction_states_at_300_K_per_cm3": 9.1e+19, "conduction_bottom_at": "Γ", "distance_to_the_next_conduction_band_eV": 0.21, "hole_mass_mₑ": 5.5, "hole_masses_by_direction_mₑ": {"in the ab plane": 4.6, "along c": 8.8}, "hole_density_of_states_mass_mₑ": 7.3, "effective_density_of_valence_states_at_300_K_per_cm3": 4.9e+20, "valence_top_at": "K", "distance_to_the_next_valence_band_eV": 0.62}, "structure": {"cell": {"a": 7.05, "c": 9.342}, "sites": [["In", "1a", 0, 0, 0], ["Ga", "1b", 0, 0, 0.5], ["Al", "2d", "1/3", "2/3", 0.1857], ["Cl", "2d", "1/3", "2/3", 0.9585], ["Cl", "6i", 0.1686, 0.8314, 0.2679]], "relaxed_in": "r²SCAN+rVV10", "starting_structure": "a calculated one from the Alexandria database"}, "ground_state": {"method": "r²SCAN+rVV10", "program": "dft", "energy_above_hull_meV_per_atom": 76, "magnetic_order": "none"}, "run_times": {"this_property": ["r²SCAN+rVV10 single point with band energies, 2 runs (12 atoms, 36 k-points): 17 s (bands at 1 k-point) and 21 s (bands at 24 k-points) on 4 vCPUs (Intel Xeon).", "r²SCAN+rVV10 single point with band energies, 4 runs (12 atoms, 36 k-points): from 10 s (bands at 250 k-points) to 37 s (bands at 320 k-points) on 16 vCPUs, summing to 91 s.", "BoltzTraP2, band interpolation and Boltzmann transport (12 atoms, 4 bands, 381 irreducible k-points): 4 s on 4 vCPUs (AMD EPYC).", "Together these used 27 vCPU-minutes."]}}